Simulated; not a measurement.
{"formula": "Rb3Ac3ThSe8", "space_group": "R-3m", "property": "Bader charges", "method": {"name": "r²SCAN+rVV10, with Bader's analysis of the density", "program": "our DFT code", "known_error": "In our tests on over 100 crystals, our DFT code's and VASP's mean charges of an element differed by 0.01 e in the median, and by about 0.3 e at most, in perchlorates, where our DFT code's match a calculation with all the electrons."}, "notes": ["Sites are numbered by element in the order of the structure's list, and are given only where an element's atoms differ by 0.05 e or more.", "A Bader charge is not an oxidation state: in a salt it's usually smaller, and in an alloy it also counts how the atoms share the space.", "Our own script averages the atoms' charges, and gives any maximum of the density on a bond between two like atoms of a non-metal or metalloid to those atoms.", "The values leave out spin–orbit coupling.", "The remaining notes are on the crystal's structure and ground state.", "The gap in r²SCAN+rVV10 is typically 20 to 30% too narrow, by our tests.", "With spin–orbit coupling a gap in r²SCAN+rVV10 is usually too narrow, so it needn't be nearer the real one than the gap without."], "values": {"mean_charges_e": {"Rb": 0.81, "Ac": 2.01, "Th": 2.25, "Se": -1.34}, "charges_of_unlike_sites_e": {"Se1": -1.39, "Se2": -1.32}, "mean_basin_volumes_Å3": {"Rb": 29.8, "Ac": 26.4, "Th": 22.4, "Se": 43.1}}, "structure": {"cell": {"a": 9.035, "c": 23.917}, "sites": [["Rb", "9d", 0.5, 0, 0.5], ["Ac", "9e", 0.5, 0, 0], ["Th", "3a", 0, 0, 0], ["Se", "6c", 0, 0, 0.263], ["Se", "18h", 0.1575, 0.8425, 0.0667]], "relaxed_in": "r²SCAN+rVV10", "starting_structure": "a calculated one from the Alexandria database"}, "ground_state": {"method": "r²SCAN+rVV10", "program": "our DFT code", "energy_above_hull_meV_per_atom": 43, "magnetic_order": "none"}, "notes_on_the_results": {"notes": ["The basins leave out 5% of the cell, where the density is under 0.001 electrons per bohr³."]}, "run_times": {"this_property": ["Our DFT code, r²SCAN+rVV10 single point with Bader charges (15 atoms, 4×4×4 k-mesh): 2.3 min on 4 vCPUs (Intel Xeon)."]}}